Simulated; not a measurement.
{"formula": "Na3Ba2NpO6", "space_group": "C2/m", "property": "relaxed structure and formation energy", "method": {"name": "r²SCAN", "program": "dft", "known_error": "On compounds of Pa to Cm in our tests, with or without rVV10, it missed over 50 measured formation enthalpies by 0.07 to 0.08 eV per atom and 147 volumes by 2.2% on average."}, "notes": ["A learned potential took the relaxation's first steps, and DFT finished it. No distortion of lower symmetry was looked for, except any that an order of spins or orbitals brings, so the crystal may be unstable against one.", "The values with spin–orbit coupling rest on a further run, with no atom moved and the spins started along c. All the others leave it out. With Pa to Cm we haven't tested the coupling's effect on the formation energy against measurement, and it can differ much between functionals and between programs.", "The hull is built from a list of measured and predicted phases of these elements, in the same method. Most of those were relaxed by a learned potential and then loosely by DFT, which in a few left the potential's cell as it was.", "In our tests the cohesive energies of Th to Cm missed by up to 1 eV per atom.", "A label such as Na1 counts that element's sites, in the structure's order.", "The formation energy is relative to bcc Na, bcc Ba, α-Np and O₂ molecules.", "Our list of phases has no other structure of this formula, so none was compared.", "A partly filled 5f shell has several states in r²SCAN, and a calculation can end in one that is up to 0.1 eV per atom above the lowest, with another gap and another ranking of the magnetic orders.", "The moments on neptunium are the spins alone, without the orbital moment, which opposes the spin and is usually as large or larger. The real moments on neptunium, and their order, may be quite different, or they may vanish.", "Neptunium has no stable isotope, so this crystal is radioactive.", "With spin–orbit coupling a gap in r²SCAN is usually too narrow, so it needn't be nearer the real one than the gap without.", "r²SCAN can choose the wrong magnetic order, or give one to a crystal that really has none."], "caution": "Some of these results are doubtful; see the notes after them.", "values": {"formation_energy_eV_per_atom": -2.578, "energy_above_hull_meV_per_atom": 47, "cohesive_energy_eV_per_atom": 4.97, "band_gap_eV": 1.09, "gap_is_direct": false, "least_direct_gap_eV": 1.18, "density_g_per_cm3": 5.49, "volume_Å3_per_atom": 17.05, "magnetic_order": "ferromagnetic", "kind_of_order_is_decided_in_this_method": false, "net_moment_μB_per_formula_unit": 2.0, "formation_energy_with_spin_orbit_eV_per_atom": -2.593, "band_gap_with_spin_orbit_eV": 0.94, "dimensions_of_bonding": 3, "is_polar": false, "nearest_neighbours_Å": {"Np–O": 2.15, "Na–O": 2.36, "Ba–O": 2.64}, "neighbours": {"Na1": "6 O (4 at 2.54 and 2 at 2.83 Å) [NaO₆ octahedron, uneven bonds, angles 74 to 106°]", "Na2": "4 O (2 at 2.36 and 2 at 2.41 Å) [NaO₄, with angles of 82, 99, 101 and 178°]", "Ba": "6 O (2 at 2.64, 2 at 2.68 and 2 at 2.74 Å)", "Np": "6 O (4 at 2.15 and 2 at 2.19 Å) [NpO₆ octahedron]", "O1": "1 Np at 2.19 Å, 3 Na (2 at 2.36 and 1 at 2.83 Å) and 2 Ba at 2.64 Å", "O2": "1 Np at 2.15 Å, 2 Na at 2.41 and 2.54 Å and 2 Ba at 2.68 and 2.74 Å"}, "shortest_distances_of_other_pairs_Å": {"Na–Na": 2.99, "Na–Np": 3.31, "Na–Ba": 3.54, "Ba–Ba": 3.69, "Ba–Np": 3.75}, "lowest_mixture_of_other_formulas": [{"formula": "Na5NpO5", "space_group": "C2/m", "share_of_atoms": 0.458, "formation_energy_eV_per_atom": -2.245, "structure_is_from": "OQMD"}, {"formula": "NaBa3NpO6", "space_group": "R-3c", "share_of_atoms": 0.458, "formation_energy_eV_per_atom": -2.981, "structure_is_by_analogy": true}, {"formula": "BaO", "space_group": "Fm-3m", "share_of_atoms": 0.083, "formation_energy_eV_per_atom": -2.759, "structure_is_from": "the Materials Project"}], "energy_above_that_mixture_meV_per_atom": 47}, "structure": {"cell": {"a": 6.387, "b": 11.536, "c": 5.9, "beta": 109.73}, "sites": [["Na", "2a", 0, 0, 0], ["Na", "4g", 0, 0.3703, 0], ["Ba", "4h", 0, 0.1697, 0.5], ["Np", "2d", 0, 0.5, 0.5], ["O", "4i", 0.2752, 0, 0.7109], ["O", "8j", 0.2048, 0.3673, 0.724]], "relaxed_in": "r²SCAN", "before_relaxation": {"source": "a calculated one from the Alexandria database", "space_group": "C2/m", "cell": {"a": 6.43, "b": 11.648, "c": 6.003, "beta": 109.33}, "sites": [["Na", "2a", 0, 0, 0], ["Na", "4g", 0, 0.3713, 0], ["Ba", "4h", 0, 0.1698, 0.5], ["Np", "2d", 0, 0.5, 0.5], ["O", "4i", 0.2781, 0, 0.71], ["O", "8j", 0.2016, 0.3671, 0.7212]]}}, "notes_on_the_results": {"notes": ["The lowest orders that were compared lie within 1 meV per magnetic atom of each other, so in this method the crystal would order only below about 10 K, if at all, unless other pairs of spins couple more strongly.", "Through its 6 O, Na1 shares edges with 4 Na, 4 Ba and 2 Np, and corners with 4 Ba and 2 Np. Through its 4 O, Na2 shares edges with 3 Na and 2 Np, and corners with 8 Ba. Through its 6 O, Ba shares edges with 2 Na, 3 Ba and 3 Np, and corners with 10 Na. Through its 6 O, Np shares edges with 6 Na and 6 Ba, and corners with 2 Na.", "The magnetic order is undecided, since the lowest states are too close to rank with confidence.", "The gap depends on the order: in r²SCAN and on the same k-points, another state, with opposed spins and no net moment, has a gap that is 0.06 eV wider.", "The band gap is indirect, from the zone-boundary point k = (0, 1, 0.5) to a point near k = (0, 0.67, 0). Both edges of the gap belong to the majority spin. The least direct gap within one spin lies at the zone-boundary point k = (0, 1, 0.5). r²SCAN puts the filled 5f levels of neptunium too high and the empty ones too low, so the real gap may be much wider than r²SCAN's, as it was by 1.5 to 2 eV in our tests of three dioxides. Here k is in the reciprocal axes of the conventional cell."]}, "run_times": {"relaxation_and_ground_state": ["The learned potential PET-OMat, first guess at the structure, which DFT may not use (12 atoms): 12 s on 4 vCPUs (AMD EPYC).", "r²SCAN single point, 9 runs: from 8 s (12 atoms, 36 k-points, light settings) to 78 s (24 atoms, 18 k-points, spin-polarised, light settings) on 4 vCPUs (Intel Xeon), summing to 6.3 min.", "r²SCAN single point, 10 runs (spin-polarised): from 27 s (24 atoms, 18 k-points, light settings) to 73 s (24 atoms, 96 k-points) on 16 vCPUs (Intel Xeon), summing to 7.3 min.", "r²SCAN relaxation (12 atoms, 40 k-points, spin-polarised, 10 steps): 80 s on 16 vCPUs (Intel Xeon).", "r²SCAN single point with band energies, 3 runs (12 atoms, 192 k-points, spin-polarised): from 34 s (bands at 24 k-points) to 58 s (bands at 113 k-points) on 16 vCPUs (Intel Xeon), summing to 2.1 min.", "r²SCAN single point with band energies (12 atoms, 36 k-points, bands at 17 k-points, spin-polarised): 61 s on 4 vCPUs (Intel Xeon).", "r²SCAN+SOC single point with band energies, 2 runs (12 atoms, 36 k-points): 68 s (bands at 17 k-points) and 3.4 min (with a search for the band edges over many further k-points) on 16 vCPUs (Intel Xeon).", "Together these used 4.6 vCPU-hours."]}}